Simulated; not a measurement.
{"property": "migration barrier, by several methods", "host": "AlN", "host_structure": "wurtzite", "defect": "interstitial S", "charge": 0, "unpaired_electrons": 0, "definition": "The highest point of the lowest path that was found on which the guest can travel without end in at least one direction, counted from the defect's lowest form (a form is a relaxed local minimum), at a fixed charge and spin. As for diffusion in equilibrium, the path needn't pass through that form, though a guest that starts there has to get out of it first. The guest may take a host atom's site while that atom stays beside it (within 3.3 Å for the lowest form, unless the path has a lower one, and about 4.7 Å on the way, or 0.3 Å more in the larger cell). It leaves out the energy to form the defect, and any trapping at others. That path is r²SCAN's, for travel in all three dimensions. A rough first look in r²SCAN tried the charges +2, 0 and −2. This one was taken as the lowest of those over part of the gap. It needn't be the stable one at a given Fermi level.", "in_every_method": "The structures are r²SCAN's, in fixed supercells on the host's r²SCAN lattice, and the other methods' values are at those. A method shares the doubts of those that it builds on. There is no zero-point, thermal or spin–orbit term, and the two functionals have no added dispersion term. The values are for supercells with no spin polarisation, and a state with opposite moments on two parts of the defect can be lower.", "check_against_measurements": "Only the two functionals were set against measurements of anything like this defect. The search can miss a lower form or path, which no later method would mend, and a measured barrier can include trapping or be along a harder direction.", "methods": [{"method": "r²SCAN", "program": "dft", "how": "Plane-wave PAW DFT, on the host's r²SCAN lattice, with the supercell fixed and all atoms free. Forms were relaxed from many starts and joined by climbing-image elastic bands, in r²SCAN at 420 eV, in 96 sites with one mean-value k-point. The search then went on from its low forms and hops in 300 sites with the Γ point. In all it took 93 relaxations and 81 bands in r²SCAN. r²SCAN's barrier is from single points on the deciding structures, at 520 eV with one mean-value k-point. Those runs were made earlier, and aren't among the times below.", "known_error": "It missed 10 loosely measured barriers of interstitials, most in nitrides, by 0.43 eV on average (at worst 1.15 too low).", "barrier_eV": 1.33}, {"method": "HSE06", "program": "dft", "how": "r²SCAN's value, plus the change from r²SCAN to HSE06 in self-consistent single points, in 96 sites at 520 eV with one mean-value k-point.", "known_error": "With its own structures it did about as well as r²SCAN on those.", "barrier_eV": 1.36}, {"method": "RPA+ on r²SCAN's orbitals", "program": "dft", "how": "r²SCAN's value, plus the change from r²SCAN to exact exchange with random-phase correlation and a local short-range correction, evaluated once on r²SCAN's orbitals. That is for the whole cell of 96 sites at 500 eV, without the cores' correlation, at the one k-point (½, ½, 0).", "known_error": "It wasn't checked on this sort of defect, and was no nearer than r²SCAN to other guests' measured barriers. Another k-point moved its change by up to 0.24 eV in a test with a small gap, and by 0.03 or less in four others.", "barrier_eV": 1.38, "each_run_with_its_scf": ["8.9 minutes on 32 vCPUs, with 18 GiB", "8.4 minutes on 32 vCPUs, with 17 GiB"]}, {"method": "RPA+ on HSE06's orbitals", "program": "dft", "how": "HSE06's value, plus the change from HSE06 to exact exchange with random-phase correlation and a local short-range correction, evaluated once on HSE06's orbitals. That is for the whole cell of 96 sites at 500 eV, without the cores' correlation, at the one k-point (½, ½, 0).", "known_error": "It wasn't checked on this sort of defect, and was no nearer than r²SCAN to other guests' measured barriers. Other k-points moved its change by up to 0.05 eV in five hops in Si and Ge.", "barrier_eV": 1.38, "each_run_with_its_scf": ["9.5 minutes on 32 vCPUs, with 24 GiB", "9.1 minutes on 32 vCPUs, with 24 GiB"]}, {"method": "CCSD(T) embedded in RPA+", "program": "dft", "how": "The value in RPA+ on HSE06's orbitals, plus the change when coupled cluster with singles, doubles and perturbative triples replaces it for 46 electrons on and around 1 S, 11 Al and 5 N, in the same cell and at the same k-point. It keeps about 8 to 11 virtual natural orbitals for each occupied one, with an MP2 correction for more. The rest of the crystal stays in RPA+.", "known_error": "It wasn't checked on this sort of defect, and was no nearer than r²SCAN to other guests' measured barriers. A larger region or more virtual orbitals moved it by up to 0.03 eV in five simple closed-shell hops.", "barrier_eV": 1.38, "each_run_with_its_scf_and_rpa": ["25.6 minutes on 32 vCPUs, with 36 GiB", "24.1 minutes on 32 vCPUs, with 36 GiB"]}], "warnings_in_those_runs": {"correlation_precision": "With these settings, the correlated method runs partly below double precision."}, "structures": {"about": "r²SCAN's places in the smaller cell, in Å, of the atoms near the change, at the minimum and then at the saddle, where like atoms are paired by nearness. The saddle needn't lie beside the minimum, so the arrows needn't show a single hop, and an atom's periodic image may be nearer to the guest than the place that is shown. A star marks CCSD(T)'s region.", "unit_cell_ang": [[3.107, 0.0, 0.0], [-1.553, 2.69, 0.0], [0.0, 0.0, 4.978]], "supercell_ang": [[0.0, 0.0, 9.957], [0.0, 10.762, 0.0], [-9.32, 5.381, 0.0]], "atoms": ["S* 0.00 0.00 0.00 → -0.57 -0.33 -0.97", "Al* 0.44 0.25 -2.12 → 1.05 0.60 -1.81", "N* 0.85 0.49 1.37 → 0.49 0.28 0.91", "N* -1.24 -0.72 -2.08 → -1.65 -0.95 -2.19", "N* 2.05 -0.69 -2.10 → 2.23 -0.70 -2.07", "N* 0.42 2.12 -2.10 → 0.51 2.28 -2.07", "Al* -1.52 -0.88 1.22 → -1.17 -0.67 1.18", "N* 0.40 0.23 -4.31 → 0.42 0.24 -4.33", "Al* -1.18 -2.47 -1.36 → -1.24 -2.58 -1.32", "Al* -2.72 0.21 -1.36 → -2.85 0.22 -1.32", "Al* 0.45 2.25 1.32 → 0.42 2.06 1.22", "Al* 2.04 -0.71 -3.99 → 2.04 -0.71 -3.96", "Al* 0.40 2.11 -3.99 → 0.41 2.12 -3.96", "Al* 2.18 -0.74 1.32 → 2.00 -0.67 1.22", "Al* -1.22 -0.71 -3.96 → -1.22 -0.71 -3.97", "Al* 3.52 0.21 -1.38 → 3.67 0.21 -1.33", "Al* 1.94 2.93 -1.38 → 2.02 3.07 -1.33", "N -1.26 -2.59 0.56 → -1.21 -2.54 0.61", "N -2.87 0.20 0.56 → -2.80 0.22 0.61", "N 3.50 2.02 -1.92 → 3.47 2.00 -1.92", "Al -1.11 2.89 -1.35 → -1.13 2.89 -1.35", "Al 1.95 -2.41 -1.35 → 1.94 -2.42 -1.35", "N -1.13 2.91 0.58 → -1.14 2.90 0.55", "N 1.96 -2.44 0.58 → 1.94 -2.44 0.55", "N 0.39 -3.34 -1.92 → 0.38 -3.33 -1.94", "N -2.69 2.01 -1.92 → -2.70 1.99 -1.94"]}, "run_times": ["r²SCAN single point, in the DFT code, 2 runs (97 atoms): 7 to 8 s each on 16 vCPUs (AMD EPYC).", "HSE06 single point, in the DFT code, 2 runs (97 atoms): 27 to 29 s each on 16 vCPUs (AMD EPYC).", "RPA+ single point on r²SCAN's orbitals, in the DFT code, 2 runs (97 atoms): 504 to 538 s each on 32 vCPUs (AMD EPYC).", "RPA+ single point on HSE06's orbitals, in the DFT code, 2 runs (97 atoms): 548 to 574 s each on 32 vCPUs (AMD EPYC).", "CCSD(T) within RPA+ single point on HSE06's orbitals, in the DFT code, 2 runs (97 atoms): 1,448 to 1,536 s each on 32 vCPUs (AMD EPYC)."]}